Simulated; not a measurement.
{"formula": "Sr3O(CO4)", "space_group": "I4/mcm", "property": "electronic permittivity and Born charges", "method": {"name": "HSE06 perturbation theory, with the ions held, on the structure from r²SCAN", "program": "dft", "known_error": "In our tests of HSE06 on 19 crystals without moments, the electronic permittivity was typically 2% from the measured one, and at worst 35% too low."}, "notes": ["The indices and the reflectance, at normal incidence, hold well below the gap and above the vibrations, and the polarisability is by Clausius and Mossotti's relation. A single permittivity is a mean over directions, and the single index and the reflectance follow from the mean electronic permittivity. The principal indices are listed lowest first, and the birefringence is their spread.", "Tensors have x along a and y in the plane of a and b, and a Born tensor is that of the atom at its site's listed position, with a row for each direction of the field. An element's sites are numbered in the structure's order.", "The remaining notes are on the crystal's structure and ground state.", "The gap in r²SCAN is typically 20 to 30% too narrow, by our tests."], "caution": "Some of these results are doubtful; see the notes after them.", "values": {"electronic_permittivity": 3.23, "refractive_index": 1.8, "principal_refractive_indices": [1.794, 1.794, 1.8], "birefringence": 0.006, "reflectance_below_the_gap": 0.081, "electronic_polarisability_Å3_per_formula_unit": 11.8, "electronic_permittivity_tensor": [[3.22, 0, 0], [0, 3.22, 0], [0, 0, 3.24]], "born_charges_e": [{"site": "Sr1", "mean": 2.53, "tensor": [[2.46, 0, 0], [0, 2.46, 0], [0, 0, 2.69]]}, {"site": "Sr2", "mean": 2.51, "tensor": [[2.55, 0.04, 0], [0.04, 2.55, 0], [0, 0, 2.42]]}, {"site": "C", "mean": 2.58, "tensor": [[2.42, 0, 0], [0, 2.42, 0], [0, 0, 2.91]]}, {"site": "O1", "mean": -2.4, "tensor": [[-2.39, 0.11, 0], [-0.11, -2.39, 0], [0, 0, -2.43]]}, {"site": "O2", "mean": -1.93, "tensor": [[-1.9, -0.32, -0.36], [-0.32, -1.9, -0.36], [-0.41, -0.41, -2.0]]}]}, "structure": {"cell": {"a": 6.816, "c": 10.023}, "sites": [["Sr", "4a", 0, 0, 0.25], ["Sr", "8h", 0.1814, 0.6814, 0], ["C", "4b", 0, 0.5, 0.25], ["O", "4c", 0, 0, 0], ["O", "16l", 0.1182, 0.6182, 0.3328]], "relaxed_in": "r²SCAN", "starting_structure": "a guess, made by putting other elements into a known structure and scaling its cell"}, "ground_state": {"method": "r²SCAN", "program": "dft", "energy_above_hull_meV_per_atom": 71, "magnetic_order": "none"}, "notes_on_the_results": {"notes": ["The structure's stability wasn't tested in HSE06. In r²SCAN a vibration at Γ is imaginary, at 22i cm⁻¹."]}, "run_times": {"this_property": ["HSE06 single point (18 atoms, 16 k-points): 10 s on 16 vCPUs (Intel Xeon).", "HSE06 DFPT permittivity and Born charges with their ground state (18 atoms, 16 k-points, further k-points of its own for the field's response): 71 s on 16 vCPUs (Intel Xeon).", "Together these used 22 vCPU-minutes."]}}